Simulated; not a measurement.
{"formula": "BaCa2OsO6(O2)", "space_group": "P-1", "property": "spin–orbit splittings at the band edges", "method": {"name": "r²SCAN with spin–orbit coupling", "program": "dft", "known_error": "In our tests on 11 semiconductors with no atom heavier than tellurium, r²SCAN's split-off energies were typically 5% under the measured ones (in Carrier and Wei, arXiv:cond-mat/0403409), while its gaps are usually too narrow, and its spin splittings have had only one test against measurement (Sakano et al., arXiv:1205.3005)."}, "notes": ["The bands, and so the gap, were made self-consistent with spin–orbit coupling, with no atom moved.", "The crystal has an inversion, which with time reversal keeps every level twofold, so no band's spins are split.", "Coordinates of k are in the reciprocal axes of the conventional cell."], "caution": "The crystal's structure or ground state is in some doubt; see the notes after the results.", "values": {"r²SCAN_gap_without_the_coupling_eV": 0.15, "r²SCAN_gap_with_the_coupling_eV": 0.11, "valence_top_at": "zone-boundary point k = (0.5, 0, 0.5)", "conduction_bottom_at": "Γ", "valence_spin_splitting_meV": 0, "valence_spin_splitting_coefficient_α_eV_Å": 0, "conduction_spin_splitting_meV": 0, "conduction_spin_splitting_coefficient_α_eV_Å": 0}, "structure": {"cell": {"a": 4.399, "b": 5.203, "c": 7.195, "alpha": 89.67, "beta": 72.29, "gamma": 88.53}, "sites": [["Ba", "1a", 0, 0, 0], ["Ca", "2i", 0.2996, 0.4939, 0.3088], ["Os", "1f", 0.5, 0, 0.5], ["O", "2i", 0.1841, 0.2366, 0.6147], ["O", "2i", 0.2285, 0.7327, 0.606], ["O", "2i", 0.3354, 0.5019, 0.9893], ["O", "2i", 0.3817, 0.0016, 0.2729]], "relaxed_in": "r²SCAN", "starting_structure": "a calculated one from the Alexandria database"}, "ground_state": {"method": "r²SCAN", "program": "dft", "energy_above_hull_meV_per_atom": 29, "magnetic_order": "none"}, "notes_on_the_results": {"notes": ["Without the coupling, neither edge is a threefold level that lies clear of the other bands, so no split-off energy is given.", "The remaining notes are on the crystal's structure and ground state.", "In r²SCAN, a gap as narrow as this crystal's is often half the real one, or less."]}, "run_times": {"this_property": ["r²SCAN+SOC single point with band energies (12 atoms, 96 k-points, with a search for the band edges over many further k-points): 21 s on 16 vCPUs (Intel Xeon)."]}}